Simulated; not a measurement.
{"formula": "TaV5C3", "space_group": "C2/m", "property": "electric field gradients and quadrupole couplings", "method": {"name": "r²SCAN", "program": "dft", "known_error": "In our tests on 74 crystals, 83 quadrupole couplings of various elements lay typically 10% from the measured ones, and within 25% four times in five, though small ones can be far off."}, "notes": ["The gradients are for atoms at rest. Vzz is the tensor's principal value of largest size. A coupling is the size of eQVzz/h, for the isotope's tabulated quadrupole moment Q (Stone, IAEA, INDC(NDS)-0833, 2021). A site's number counts its element's sites in the structure's order.", "Spin–orbit coupling is left out, which can move the gradients at and beside Ta. In our tests it moved some heavy elements' by next to nothing, and Bi's in Bi₂Se₃ by over half."], "caution": "Some of these results are doubtful; see the notes after them.", "structure": {"cell": {"a": 9.185, "b": 6.664, "c": 7.538, "beta": 115.42}, "sites": [["Ta", "4i", 0.1041, 0, 0.3056], ["V", "4g", 0, 0.2998, 0], ["V", "4i", 0.2365, 0, 0.0287], ["V", "4i", 0.43, 0, 0.6353], ["V", "8j", 0.1646, 0.2018, 0.6756], ["C", "2a", 0, 0, 0], ["C", "2c", 0, 0, 0.5], ["C", "4i", 0.3336, 0, 0.8347], ["C", "4i", 0.3441, 0, 0.3328]], "relaxed_in": "r²SCAN", "starting_structure": "a calculated one from the Alexandria database"}, "values": {"sites": {"Ta": {"Vzz_1e21_V_per_m2": 40.9, "asymmetry": 0.93, "isotope": "181Ta", "quadrupole_coupling_size_MHz": 3135, "highest_NQR_line_MHz": 609}, "V1": {"Vzz_1e21_V_per_m2": 8.1, "asymmetry": 0.78, "Vzz_axis": "at 90° to its shortest bond (to C)", "isotope": "51V", "quadrupole_coupling_size_MHz": 10.2, "highest_NQR_line_MHz": 2.04}, "V2": {"Vzz_1e21_V_per_m2": 6.38, "asymmetry": 0.98, "isotope": "51V", "quadrupole_coupling_size_MHz": 8.02, "highest_NQR_line_MHz": 1.54}, "V3": {"Vzz_1e21_V_per_m2": 6.65, "asymmetry": 0.74, "Vzz_axis": "along b", "isotope": "51V", "quadrupole_coupling_size_MHz": 8.36, "highest_NQR_line_MHz": 1.69}, "V4": {"Vzz_1e21_V_per_m2": 7.15, "asymmetry": 0.96, "Vzz_axis": "at 89° to its shortest bond (to C)", "isotope": "51V", "quadrupole_coupling_size_MHz": 8.99, "highest_NQR_line_MHz": 1.73}, "C1": {"Vzz_1e21_V_per_m2": 0.82, "asymmetry": 0.63}, "C2": {"Vzz_1e21_V_per_m2": -0.76, "asymmetry": 0.83}, "C3": {"Vzz_1e21_V_per_m2": -0.33, "asymmetry": 0.2}, "C4": {"Vzz_1e21_V_per_m2": 0.65, "asymmetry": 0.08}}}, "ground_state": {"method": "r²SCAN", "program": "dft", "energy_above_hull_meV_per_atom": 109, "magnetic_order": "none"}, "notes_on_the_results": {"notes": ["By Löwdin's projections, V1's d orbitals hold 3.88 electrons, and dxy + dx²−y² − (dxz + dyz)/2 − dz² is +0.08, with z along the axis of Vzz; V3's d orbitals hold 3.86 electrons, and dxy + dx²−y² − (dxz + dyz)/2 − dz² is +0.05, with z along the axis of Vzz; V4's d orbitals hold 3.88 electrons, and dxy + dx²−y² − (dxz + dyz)/2 − dz² is +0.03, with z along the axis of Vzz. These counts move charge from anions to cations, so they compare only between sites with like neighbours, and to about 0.03 electron. A positive imbalance makes Vzz more positive, but uneven p orbitals, which aren't counted, often outweigh it.", "At Ta, C1, C2, C3 and C4, a coarser mesh of k-points may change the gradient by up to a quarter, or by 0.04 × 10²¹ V/m² where it is small.", "Where the asymmetry is near 1, Vzz's sign and axis say little."]}, "run_times": {"this_property": ["r²SCAN single point with electric field gradients, 2 runs (18 atoms): 18 s (432 k-points) and 36 s (945 k-points) on 16 vCPUs (AMD EPYC).", "r²SCAN single point (18 atoms, 432 k-points): 26 s on 16 vCPUs (AMD EPYC).", "Together these used 21 vCPU-minutes."]}}